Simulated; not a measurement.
{"formula": "Cs2Ag2SrBr6", "space_group": "C2/m", "property": "orbital make-up of the electronic states", "method": {"name": "r²SCAN+rVV10, with Löwdin's projections of the states", "program": "our DFT code", "known_error": "In our tests on 61 crystals, our DFT code and VASP agreed within 0.05 eV on a centre and 1 point on a share nine times in ten, but another choice of orbitals often changes a share by 10 to 60% of itself, and typically moves a centre by 0.1 eV, or by 0.3 for an early metal's d and 0.7 for a metal's p."}, "notes": ["Our DFT code projects the states on free atoms' orbitals, made orthogonal by Löwdin's method, and our own script averages over energy, so counts and shares are approximate.", "A shell's centre is the mean energy of the middle 80% of its filled states, over all its element's atoms, and its marks are the means around their 10% and 90% points. Its count includes its share of the bonds, so a formally empty shell has one too.", "Energies are from the valence-band top, and states are counted down to −12 eV, or −17 for Cs 5p and Br 4p. A shell may have gaps between its marks, so its centre is a mean and needn't be a level. Weight in a distant band can pull a mark far out, and the centre too.", "The shares of the highest filled and the lowest empty state are means over any states that are degenerate with them. Those within 0.3 eV can differ, since a flatter band nearby can outweigh that state.", "The empty d shell of Sr is projected on for the shares, and not for the counts.", "The empty d shell of Cs isn't projected on, so the other atoms' shares take in part of that weight.", "The d shell of Sr is wide enough to take in part of the neighbours' states, so its weight in the filled states can be too high.", "These states are calculated without spin–orbit coupling, which would split Br 4p and Cs 5p.", "The remaining notes are on the crystal's structure and ground state.", "r²SCAN+rVV10 puts Cu's and Ag's filled d levels too high, so such a compound's gap is typically 1 to 2 eV too narrow, and can close."], "caution": "Some of these results are doubtful; see the notes after them.", "values": {"filled_shells": {"Cs 5p": {"electrons_per_atom": 6.0, "centre_eV": -7.26, "lower_mark_eV": -7.3, "upper_mark_eV": -7.2}, "Ag 4d": {"electrons_per_atom": 9.9, "centre_eV": -2.35, "lower_mark_eV": -3.5, "upper_mark_eV": -0.7}, "Br 4p": {"electrons_per_atom": 5.7, "centre_eV": -1.75, "lower_mark_eV": -3.4, "upper_mark_eV": -0.6}}, "shares_within_0.3_eV_of_the_valence_band_top_percent": {"Br 4p": 65, "Ag 4d": 32, "Sr 4d": 1, "the rest": 2}, "shares_within_0.3_eV_of_the_conduction_band_bottom_percent": {"Br 4p": 11, "Ag 4d": 2, "Sr 4d": 1, "the rest": 86}, "shares_of_the_highest_filled_state_percent": {"Br 4p": 68, "Ag 4d": 30, "the rest": 1}, "shares_of_the_lowest_empty_state_percent": {"Br 4p": 8, "Ag 4d": 2, "Sr 4d": 1, "the rest": 89}}, "structure": {"cell": {"a": 14.897, "b": 7.906, "c": 7.883, "beta": 119.3}, "sites": [["Cs", "4i", 0.243, 0, 0.7044], ["Ag", "4i", 0.4258, 0, 0.302], ["Sr", "2a", 0, 0, 0], ["Br", "4i", 0.2294, 0, 0.1523], ["Br", "8j", 0.0513, 0.2559, 0.315]], "relaxed_in": "r²SCAN+rVV10", "starting_structure": "a calculated one from the Alexandria database"}, "ground_state": {"method": "r²SCAN+rVV10", "program": "our DFT code", "energy_above_hull_meV_per_atom": 65, "magnetic_order": "none"}, "notes_on_the_results": {"notes": ["The highest energy at which Cs 5p holds most of the states is −7.15 eV, and the next band begins 3.10 eV above that.", "The rest of the states lies in shells that aren't named, such as most elements' outer s, or in no orbital, as between the atoms. At the conduction-band bottom it is so large that the named shells are a poor description. Most metals' empty p shells aren't projected on, so their neighbours' counts and shares take in part of that weight."]}, "run_times": {"this_property": ["Our DFT code, r²SCAN+rVV10 single point with density of states, 2 runs (11 atoms, 4×4×4 k-mesh, 648-point k-mesh for the density of states): 77 to 78 s each on 16 vCPUs (Intel Xeon).", "Of these, the runs added for the analysis of the shells (methods run: r²SCAN+rVV10) used 21 vCPU-minutes.", "Of these, the runs added for the analysis of the band edges (methods run: r²SCAN+rVV10) used 21 vCPU-minutes.", "A calculation may also rest on runs that weren't added for it."]}}